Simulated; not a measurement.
{"formula": "K3RhCl6", "space_group": "P2_1/c", "property": "orbital make-up of the electronic states", "method": {"name": "r²SCAN+rVV10, with Löwdin's projections of the states", "program": "our DFT code", "known_error": "In our tests on 61 crystals, our DFT code and VASP agreed within 0.05 eV on a centre and 1 point on a share nine times in ten, but another choice of orbitals often changes a share by 10 to 60% of itself, and typically moves a centre by 0.1 eV, or by 0.3 for an early metal's d and 0.7 for a metal's p."}, "notes": ["Our DFT code projects the states on free atoms' orbitals, made orthogonal by Löwdin's method, and our own script averages over energy, so counts and shares are approximate.", "A shell's centre is the mean energy of the middle 80% of its filled states, over all its element's atoms, and its marks are the means around their 10% and 90% points. Its count includes its share of the bonds, so a formally empty shell has one too.", "Energies are from the valence-band top, and states are counted down to −12 eV, or −17 for K 3p and Cl 3p. A shell may have gaps between its marks, so its centre is a mean and needn't be a level. Weight in a distant band can pull a mark far out, and the centre too.", "The shares of the highest filled and the lowest empty state are means over any states that are degenerate with them. Those within 0.3 eV can differ, since a flatter band nearby can outweigh that state.", "The rest of the states lies in shells that aren't named, such as most elements' outer s, or in no orbital, as between the atoms. Most metals' empty p shells aren't projected on, so their neighbours' counts and shares take in part of that weight.", "The remaining notes are on the crystal's structure and ground state.", "In our tests on compounds of Rh, Ir, Pd, Pt or Au with oxygen or a halogen, the gap in r²SCAN+rVV10 was typically 30 to 50% narrower than HSE06's, which may itself be too wide."], "structure": {"cell": {"a": 12.427, "b": 7.39, "c": 11.743, "beta": 108.12}, "sites": [["K", "4e", 0.0984, 0.0431, 0.3588], ["K", "4e", 0.3168, 0.5696, 0.2648], ["K", "4e", 0.3181, 0.0678, 0.1146], ["Rh", "2a", 0, 0, 0], ["Rh", "2d", 0.5, 0, 0.5], ["Cl", "4e", 0.0928, 0.2391, 0.603], ["Cl", "4e", 0.1188, 0.0024, 0.8786], ["Cl", "4e", 0.1239, 0.6899, 0.641], ["Cl", "4e", 0.3511, 0.6943, 0.0055], ["Cl", "4e", 0.3586, 0.2065, 0.3965], ["Cl", "4e", 0.4999, 0.131, 0.6827]], "relaxed_in": "r²SCAN+rVV10", "starting_structure": "a calculated one from the Materials Project"}, "values": {"filled_shells": {"K 3p": {"electrons_per_atom": 6.0, "centre_eV": -12.18, "lower_mark_eV": -12.4, "upper_mark_eV": -12.0}, "Rh 4d": {"electrons_per_atom": 7.6, "centre_eV": -1.86, "lower_mark_eV": -4.2, "upper_mark_eV": 0.0}, "Cl 3p": {"electrons_per_atom": 5.5, "centre_eV": -2.3, "lower_mark_eV": -4.0, "upper_mark_eV": -0.9}}, "shares_within_0.3_eV_of_the_valence_band_top_percent": {"Rh 4d": 63, "Cl 3p": 35, "the rest": 2}, "shares_within_0.3_eV_of_the_conduction_band_bottom_percent": {"Rh 4d": 52, "Cl 3p": 39, "the rest": 9}, "shares_of_the_highest_filled_state_percent": {"Rh 4d": 62, "Cl 3p": 37, "the rest": 1}, "shares_of_the_lowest_empty_state_percent": {"Rh 4d": 53, "Cl 3p": 36, "the rest": 11}}, "ground_state": {"method": "r²SCAN+rVV10", "program": "our DFT code", "energy_above_hull_meV_per_atom": 0, "magnetic_order": "none"}, "notes_on_the_results": {"notes": ["The highest energy at which K 3p holds most of the states is −12.00 eV, and the next band begins 7.35 eV above that."]}, "run_times": {"this_property": ["Our DFT code, r²SCAN+rVV10 single point with density of states (40 atoms, 36 k-points, 200-point k-mesh for the density of states): 2.6 min on 16 vCPUs (AMD EPYC)."]}}